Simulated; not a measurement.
{"formula": "Cu2FeO2(BO3)", "space_group": "P1", "property": "relaxed structure and formation energy", "method": {"name": "r²SCAN+U (U = 3 eV on Cu and 2.5 eV on Fe)", "program": "dft", "known_error": "On oxides, oxysalts and halides of mono- and divalent Cu in our tests, each left out of the fit of its elements' energies, it missed measured formation enthalpies by 0.02 eV per atom on average. Its competing phases and elements may have used any of our builds. Put on one zero, their energies agreed within 0.13 meV per atom in nine of ten, but about one magnetic run in fifty ended in another state."}, "notes": ["The hull is built from a list of measured and predicted phases of these elements, in the same method. Most of those were relaxed by a learned potential and then loosely by DFT, which in a few left the potential's cell as it was.", "The energies of the metals with a U, and of O₂, F₂ and Cl₂, each have a shift that is fitted to measured formation enthalpies.", "A label such as Cu1 counts that element's sites, in the structure's order.", "The formation energy is relative to Cu's fitted energy, Fe's fitted energy, α-rhombohedral B and O₂'s fitted energy.", "Its gap is called direct or indirect in the zone of the magnetic cell, which is twice as large as the crystal's primitive cell and folds its bands.", "In our tests on ten oxides and oxychlorides of divalent Cu, the gap in r²SCAN with a U missed measured ones by 0.4 eV on average, and was from 1.0 too narrow to 0.4 too wide.", "r²SCAN+U can choose the wrong magnetic order, or give one to a crystal that really has none.", "Where Cu is beyond divalent, the gap and the moments can be false: r²SCAN with a U gave both to LaCuO₃, whose films are paramagnetic metals (Wang et al., arXiv:2504.07369, 2025)."], "caution": "Some of these results are doubtful; see the notes after them.", "values": {"formation_energy_eV_per_atom": -1.563, "energy_above_hull_meV_per_atom": 30, "band_gap_eV": 1.33, "gap_is_direct": true, "least_direct_gap_eV": 1.33, "density_g_per_cm3": 5.11, "volume_Å3_per_atom": 9.88, "magnetic_order": "antiferromagnetic", "kind_of_order_is_decided_in_this_method": true, "net_moment_μB_per_formula_unit": 0.0, "dimensions_of_bonding": 3, "is_polar": true, "nearest_neighbours_Å": {"B–O": 1.36, "Cu–O": 1.87, "Fe–O": 1.91}, "neighbours": {"Cu1, Cu2, Cu3 and Cu8": "6 O (4 at 1.91 to 2.06 and 2 at 2.40 to 2.57 Å) [CuO₆ octahedron, uneven bonds, angles 79 to 102°]", "Cu4, Cu6 and Cu7": "6 O (4 at 1.87 to 1.99 and 2 at 2.51 to 2.68 Å)", "Cu5": "6 O (5 at 1.90 to 2.17 and 1 at 2.74 Å) [CuO₆ octahedron, uneven bonds, angles 78 to 105°; 1 more O at 3.13 Å]", "Fe1, Fe2 and Fe3": "6 O at 1.99 to 2.15 Å [FeO₆ octahedron, angles 79 to 103°]", "Fe4": "6 O (5 at 1.91 to 2.02 and 1 at 2.76 Å) [FeO₅ square pyramid; 1 more O at 3.14 Å]", "B1, B2, B3 and B4": "3 O at 1.36 to 1.39 Å", "O1, O2 and O19": "2 Cu at 1.91 to 2.06 Å and 2 Fe at 1.91 to 2.07 Å", "O3": "3 Cu (1 at 1.98, 1 at 1.99 and 1 at 2.74 Å) and 2 Fe at 1.99 Å", "O4 and O17": "3 Cu (2 at 1.94 to 1.99 and 1 at 2.64 to 2.65 Å) and 2 Fe at 2.02 to 2.08 Å", "O5, O7, O8, O10, O11, O13, O15 and O16": "1 B at 1.36 to 1.39 Å, 2 Cu (1 at 1.96 to 2.04 and 1 at 2.40 to 2.57 Å) and 1 Fe at 2.00 to 2.05 Å", "O6, O9, O12 and O14": "1 B at 1.36 to 1.37 Å and 3 Cu (2 at 1.95 to 2.06 and 1 at 2.43 to 2.68 Å)", "O18": "4 Cu (3 at 1.87 to 1.91 and 1 at 2.17 Å)", "O20": "4 Fe (3 at 1.96 to 2.15 and 1 at 2.76 Å) and 1 Cu at 1.98 Å"}, "shortest_distances_of_other_pairs_Å": {"Cu–B": 2.94, "Cu–Cu": 2.94, "Cu–Fe": 2.95, "Fe–B": 2.98, "Fe–Fe": 3.11}, "lowest_mixture_of_other_formulas": [{"formula": "CuB2O4", "space_group": "I-42d", "share_of_atoms": 0.389, "formation_energy_eV_per_atom": -2.182, "structure_is_from": "the Materials Project"}, {"formula": "CuO", "space_group": "C2/c", "share_of_atoms": 0.333, "formation_energy_eV_per_atom": -0.813, "structure_is_from": "the Materials Project"}, {"formula": "Fe2O3", "space_group": "R-3c", "share_of_atoms": 0.278, "formation_energy_eV_per_atom": -1.703, "structure_is_from": "the Materials Project"}], "energy_above_that_mixture_meV_per_atom": 30}, "structure": {"cell": {"a": 3.111, "b": 9.576, "c": 12.046, "alpha": 89.61, "beta": 90.15, "gamma": 82.28}, "sites": [["Cu", "1a", 0, 0, 0], ["Cu", "1a", -0.0088, 0.4971, 0.498], ["Cu", "1a", 0.0096, 0.5027, 0.7773], ["Cu", "1a", 0.0627, 0.0094, 0.7157], ["Cu", "1a", 0.4367, 0.2216, 0.1183], ["Cu", "1a", 0.4906, 0.9983, 0.4957], ["Cu", "1a", 0.9076, 0.9847, 0.2747], ["Cu", "1a", 0.9858, 0.4859, 0.2201], ["Fe", "1a", 0.4206, 0.7303, 0.3793], ["Fe", "1a", 0.5108, 0.4889, 0.0011], ["Fe", "1a", 0.5594, 0.2649, 0.6136], ["Fe", "1a", 0.5994, 0.7759, 0.8765], ["B", "1a", 0.4409, 0.7591, 0.1314], ["B", "1a", 0.471, 0.2633, 0.3614], ["B", "1a", 0.5218, 0.7333, 0.6324], ["B", "1a", 0.5527, 0.2299, 0.8624], ["O", "1a", 0.0037, 0.3985, 0.6425], ["O", "1a", 0.0308, 0.8962, 0.8504], ["O", "1a", 0.0512, 0.3936, 0.0725], ["O", "1a", 0.1026, 0.1289, 0.5837], ["O", "1a", 0.3499, 0.825, 0.2301], ["O", "1a", 0.4443, 0.3316, 0.2611], ["O", "1a", 0.438, 0.8343, 0.0337], ["O", "1a", 0.4551, 0.3411, 0.4584], ["O", "1a", 0.4669, 0.8778, 0.6287], ["O", "1a", 0.4803, 0.3757, 0.8618], ["O", "1a", 0.5352, 0.615, 0.1316], ["O", "1a", 0.5204, 0.1191, 0.3659], ["O", "1a", 0.5215, 0.6541, 0.5381], ["O", "1a", 0.5448, 0.1534, 0.9577], ["O", "1a", 0.575, 0.6681, 0.735], ["O", "1a", 0.6261, 0.1643, 0.7619], ["O", "1a", 0.8765, 0.8651, 0.4099], ["O", "1a", 0.936, 0.0869, 0.1427], ["O", "1a", 0.9624, 0.5951, 0.354], ["O", "1a", 0.9758, 0.6033, 0.921]], "relaxed_in": "r²SCAN+U (U = 3 eV on Cu and 2.5 eV on Fe)", "before_relaxation": {"source": "a calculated one from the Materials Project", "space_group": "P1", "cell": {"a": 3.145, "b": 9.747, "c": 12.149, "alpha": 89.43, "beta": 89.54, "gamma": 81.59}, "sites": [["Cu", "1a", 0, 0, 0], ["Cu", "1a", 0.0055, 0.4982, 0.4987], ["Cu", "1a", 0.0316, 0.5036, 0.777], ["Cu", "1a", 0.0569, 0.0077, 0.7183], ["Cu", "1a", 0.441, 0.2242, 0.1171], ["Cu", "1a", 0.5033, 0.999, 0.4979], ["Cu", "1a", 0.9409, 0.988, 0.2755], ["Cu", "1a", 0.992, 0.4933, 0.2216], ["Fe", "1a", 0.4456, 0.7333, 0.3817], ["Fe", "1a", 0.5164, 0.4925, 0.0019], ["Fe", "1a", 0.563, 0.2641, 0.6148], ["Fe", "1a", 0.5909, 0.7742, 0.8778], ["B", "1a", 0.454, 0.7632, 0.1325], ["B", "1a", 0.4684, 0.2619, 0.3621], ["B", "1a", 0.5447, 0.7352, 0.6332], ["B", "1a", 0.5617, 0.2323, 0.8644], ["O", "1a", 0.0139, 0.3989, 0.643], ["O", "1a", 0.0255, 0.899, 0.8531], ["O", "1a", 0.0573, 0.3968, 0.0757], ["O", "1a", 0.1184, 0.1285, 0.5864], ["O", "1a", 0.3842, 0.8291, 0.232], ["O", "1a", 0.4078, 0.3263, 0.2612], ["O", "1a", 0.4352, 0.8371, 0.0343], ["O", "1a", 0.4538, 0.3385, 0.4585], ["O", "1a", 0.467, 0.879, 0.6296], ["O", "1a", 0.486, 0.3765, 0.8658], ["O", "1a", 0.5471, 0.6203, 0.1309], ["O", "1a", 0.5521, 0.1182, 0.3678], ["O", "1a", 0.5563, 0.6588, 0.5382], ["O", "1a", 0.5606, 0.1563, 0.9606], ["O", "1a", 0.6029, 0.671, 0.7352], ["O", "1a", 0.6294, 0.1677, 0.764], ["O", "1a", 0.8947, 0.8689, 0.4109], ["O", "1a", 0.9441, 0.0899, 0.1431], ["O", "1a", 0.9968, 0.5981, 0.3552], ["O", "1a", 0.9991, 0.6074, 0.9206]]}}, "notes_on_the_results": {"notes": ["DFT reaches this structure both by itself and after a learned potential has taken the relaxation's first steps. No distortion of lower symmetry was looked for, except any that an order of spins or orbitals brings, so the crystal may be unstable against one.", "Through its 6 O, each Cu shares edges with 2 to 6 Cu and 1 to 4 Fe, and corners with 0 to 3 Cu (Cu–O–Cu 113 to 123°), 0 to 4 Fe and 2 to 4 B. Through their 6 O, Fe1 and Fe3 each share edges with 5 Cu and 2 Fe, and corners with 4 Cu and 2 B. Through its 6 O, Fe2 shares edges with 5 Cu and 3 Fe, and corners with 2 Cu, 2 Fe (Fe–O–Fe 155 to 164°) and 2 B. Through its 6 O, Fe4 shares edges with 4 Cu and 3 Fe, and corners with 2 Cu, 2 Fe (Fe–O–Fe 155 to 164°) and 2 B. Through its 3 O, B1 shares corners with 6 Cu and 3 Fe. Through its 3 O, B2 shares corners with 8 Cu and 1 Fe. Through their 3 O, B3 and B4 each share corners with 7 Cu and 2 Fe.", "Another structure of this formula, one from OQMD in space group P2_1/c, lies 10 meV per atom below the crystal. That structure has a formation energy of −1.573 eV per atom and 9.8 Å³ per atom, and is listed with 36 atoms in its primitive cell. On its own mesh of k-points, that structure's gap is 1.7 eV in r²SCAN+U (a full calculation may find another magnetic order, and a gap that differs by about 1 eV).", "Occupations of the d shells' natural orbitals, out of 1 for each spin, with U = 3 eV on Cu and 2.5 eV on Fe: Cu1, majority 1.00 × 3, 0.99 × 2 and minority 1.00 × 3, 0.99, 0.34; Cu2, majority 1.00 × 3, 0.99 × 2 and minority 1.00 × 3, 0.99, 0.33; Cu3, majority 1.00 × 3, 0.99 × 2 and minority 1.00 × 2, 0.99 × 2, 0.33; Cu4, majority 1.00 × 3, 0.99 × 2 and minority 1.00 × 3, 0.98, 0.34. Other sites are left out.", "The electrons with a U may settle in several states, and this is the lowest that a search found in this cell."]}, "run_times": {"relaxation_and_ground_state": ["The learned potential PET-OMat, first guess at the structure, which DFT may not use (36 atoms): 14 s on 4 vCPUs (Intel Xeon).", "r²SCAN+U single point, 94 runs: from 11 s (36 atoms, 24 k-points, spin-polarised, light settings) to 16 min (72 atoms, 60 k-points, spin-polarised) on 16 vCPUs, summing to 91 min.", "r²SCAN+U search for the lowest filling of the orbitals, 2 runs (36 atoms, 10 k-points, spin-polarised, light settings): 7.0 to 8.6 min each on 4 vCPUs (Intel Xeon).", "r²SCAN+U search for the lowest filling of the orbitals (72 atoms, 4 k-points, spin-polarised, light settings): 50 s on 16 vCPUs (Intel Xeon).", "r²SCAN+U relaxation, 6 runs (spin-polarised): from 54 s (36 atoms, 24 k-points, 6 steps) to 4.8 min (72 atoms, 12 k-points, 6 steps) on 16 vCPUs, summing to 16 min.", "r²SCAN+U single point with band energies, 2 runs (72 atoms, 60 k-points, spin-polarised): 3.0 min (bands at 44 k-points) and 12 min (bands at 89 k-points) on 16 vCPUs.", "Together these used 34 vCPU-hours."]}}